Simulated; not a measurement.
{"material": "amorphous SiO₂/largely crystalline HfO₂ with an oxide layer of 50% Bi and 50% La", "family": "dipole layers between amorphous silica and largely crystalline hafnia", "design": {"dopant": "La", "codopant": "Bi", "share": 50}, "added_cations_1e14_per_cm2": {"Bi": 3.63, "La": 3.63}, "method": "Learned potentials made this structure. NEP89 quenched the two films, and PET-MAD relaxed them, and then, with every mass set to 25 u, melted the middle of the stack at 5000 K, held it at 3200 K for 4.5 ps, cooled it to 1400 K in 9 ps and then to 100 K, and relaxed it. r²SCAN at 500 eV (PAW, Γ point, dipole correction) then relaxed it for up to 12 steps, towards 0.12 eV/Å. Atoms tagged 0 stayed where the potentials put them, and those tagged 2 moved as one body. The undoped stacks' and crystalline oxides' values were calculated beforehand in the DFT code, with the same PAW files. A threshold shift is the vacuum step of a blank, which is the same stack with a layer of HfO₂, less this stack's.", "check_against_measurements": "This method missed its check: for six elements, differences between mean shifts were 0.32 V off, where 0.25 was allowed and predicting no change gives 0.44. That supports a large change's direction, and not its size. The other quantities are unchecked. No measured shift was compared for Bi.", "limits": "There is no silicon channel, gate metal or fixed charge, and the layer was put at the interface by hand. The potentials have no explicit long-range electrostatics. PET-MAD's energies favour large dipoles more than r²SCAN's do, so it probably exaggerates differences between layers. The slab's free faces can set its gap. The melt's height is fixed by an assumed volume for each oxide, which the added thickness mostly repeats.", "note": "This is one small glass. Its step scatters from glass to glass by 0.6 to 1.2 V, depending on the layer, so only the mean of many is a prediction. A state's shares are as the DFT code divides it among the atoms, and another division would give other shares.", "zero_of_the_shifts": "The blank only adds HfO₂ to HfO₂, which should shift nothing, yet its vacuum step lies 0.26 ± 0.05 V from that of the stack with no layer, for an unknown cause. So the zero of these shifts is unsure by about that much, and those from the blank were mostly more negative than the measured ones.", "threshold_shift_of_all_cells_V": {"mean": -0.727, "standard_error": 0.077, "cells": 128, "mean_from_the_stack_with_no_layer": -0.463}, "r2SCAN": {"vacuum_step_hafnia_less_silica_eV": -1.881, "slab_gap_eV": 3.917, "highest_filled_state_shares": {"O": 0.78, "Si": 0.0, "Hf": 0.04, "La": 0.02, "Bi": 0.16}, "lowest_empty_state_shares": {"O": 0.41, "Si": 0.01, "Hf": 0.06, "La": 0.04, "Bi": 0.47}, "threshold_shift_V": 1.133, "largest_force_left_eV_per_angstrom": 0.073, "dopants": {"Bi": {"effective_coordination_number": 3.88, "oxygen_bond_angstrom": 2.193, "share_of_its_oxygens_on_Si": 0.21, "share_of_its_oxygens_on_Hf": 0.64}, "La": {"effective_coordination_number": 4.46, "oxygen_bond_angstrom": 2.363, "share_of_its_oxygens_on_Si": 0.44, "share_of_its_oxygens_on_Hf": 0.44}}, "Si_O_Si_bridges": 45, "oxygens_on_one_Si": 7, "O_O_bonds": 0}, "structure_from_the_learned_potentials": {"cell_angstrom": [10.5, 10.5, 29.0], "elements": "O Si Si O Si Si O O O O O O O O Si Si O Si O O Si O Si O O O O O O O O O Si Si Si Si O Si O O O O O O O O O Si Si Si O O Si O Si Si Si O O Si O Si O O O O O O O O Si O O O O Hf O Hf Hf O O Hf O O Hf O O O O O O O O O Hf O O O O Hf Hf O Hf Hf Hf O O Hf O Hf O O Hf Hf Hf O Hf O Hf Hf O Hf O O O O O O O O O O O O Hf O O Hf O O Hf Hf O O La O O Bi Bi O Bi La O O O O La O La O O Bi O O", "tags": "00111101010010011110101010000111100000111001111110000100010111100000100121211221211121122222111212121221122221222221121211111112212111122221121211111111111111111111", "positions_angstrom": [[3.792, 8.636, 7.509], [7.759, 6.128, 5.776], [9.101, 0.995, 9.058], [5.673, 9.343, 12.218], [10.336, 8.796, 8.645], [1.954, 9.382, 10.786], [2.529, 9.743, 5.579], [4.219, 5.182, 9.697], [0.84, 8.974, 7.383], [9.698, 7.332, 8.824], [9.82, 1.981, 7.911], [0.315, 0.647, 5.891], [0.512, 9.089, 10.1], [5.934, 2.507, 5.485], [5.158, 8.145, 8.25], [5.308, 0.442, 12.116], [8.524, 3.281, 11.42], [3.173, 1.168, 8.98], [3.817, 0.46, 12.731], [5.305, 6.587, 7.867], [2.505, 10.392, 13.449], [7.894, 6.068, 7.387], [4.783, 5.225, 11.185], [7.062, 10.428, 5.439], [5.39, 1.1, 10.65], [6.581, 5.103, 5.327], [7.075, 1.338, 7.637], [5.059, 8.904, 5.202], [7.426, 7.683, 5.366], [5.349, 8.332, 9.833], [2.626, 7.985, 11.125], [7.659, 0.912, 9.832], [7.5, 4.015, 10.384], [0.003, 4.905, 5.914], [1.467, 10.311, 6.664], [2.9, 5.617, 5.708], [6.392, 8.9, 7.507], [5.436, 4.038, 5.793], [3.434, 4.524, 11.878], [4.978, 6.725, 11.859], [6.599, 3.13, 9.405], [0.161, 3.307, 5.761], [8.515, 2.015, 5.588], [6.293, 4.641, 11.359], [1.441, 10.049, 12.243], [10.041, 1.316, 10.408], [2.826, 2.458, 10.027], [9.949, 2.469, 11.575], [6.214, 1.527, 9.115], [7.073, 1.446, 6.019], [10.377, 5.223, 7.513], [4.625, 1.343, 8.217], [3.629, 8.592, 5.873], [8.501, 5.057, 9.619], [6.535, 8.962, 5.868], [9.963, 1.967, 6.291], [4.356, 5.309, 8.132], [2.41, 2.468, 12.86], [9.2, 5.596, 5.193], [2.359, 3.168, 11.435], [2.909, 10.366, 9.949], [5.967, 8.023, 11.308], [9.262, 9.976, 8.502], [1.372, 5.433, 5.24], [4.016, 4.548, 5.121], [2.956, 5.472, 7.334], [5.168, 4.098, 7.408], [2.117, 0.875, 7.738], [0.732, 3.503, 11.316], [3.246, 7.139, 5.301], [9.157, 5.873, 8.366], [9.856, 1.734, 13.035], [4.366, 7.411, 23.879], [2.414, 3.721, 18.06], [0.869, 10.225, 23.834], [6.125, 0.037, 19.728], [4.302, 1.015, 19.507], [0.868, 3.605, 22.344], [4.369, 8.857, 22.357], [2.646, 8.846, 18.312], [6.12, 5.02, 21.862], [2.638, 4.856, 19.723], [7.913, 6.313, 20.13], [4.406, 8.466, 16.461], [4.367, 3.604, 22.346], [0.208, 7.592, 13.446], [2.087, 0.769, 17.717], [6.12, 10.27, 21.872], [0.867, 4.97, 23.819], [7.866, 10.224, 23.833], [7.87, 4.971, 23.819], [2.618, 5.019, 21.863], [7.86, 3.84, 20.192], [0.864, 1.156, 19.892], [2.538, 10.474, 19.654], [7.865, 2.167, 23.875], [8.324, 9.654, 14.475], [7.865, 7.411, 23.877], [1.117, 8.031, 16.414], [6.117, 6.266, 23.449], [7.921, 7.764, 18.778], [4.366, 2.165, 23.877], [0.868, 8.858, 22.359], [0.747, 2.487, 18.224], [7.914, 2.585, 18.551], [2.619, 2.49, 22.061], [9.618, 7.744, 22.067], [7.868, 8.858, 22.358], [9.617, 10.27, 21.877], [6.088, 5.134, 19.682], [6.117, 7.744, 22.066], [2.617, 10.271, 21.874], [9.617, 6.265, 23.449], [9.616, 1.023, 23.458], [2.617, 6.266, 23.449], [0.822, 9.112, 20.162], [9.682, 5.19, 19.716], [0.868, 2.167, 23.873], [9.601, 0.048, 19.76], [6.117, 1.019, 23.456], [4.53, 9.054, 20.136], [0.679, 7.93, 18.435], [1.095, 6.277, 19.517], [4.872, 3.192, 15.32], [0.812, 3.813, 20.185], [6.434, 1.212, 17.919], [7.85, 1.174, 20.042], [9.617, 2.492, 22.063], [4.372, 10.223, 23.831], [4.057, 6.226, 19.249], [4.369, 4.97, 23.819], [6.296, 3.84, 18.155], [9.528, 6.632, 18.152], [4.297, 0.593, 16.153], [4.649, 7.942, 18.371], [9.618, 5.019, 21.861], [6.116, 2.491, 22.062], [7.866, 3.606, 22.344], [2.618, 7.745, 22.067], [4.42, 3.894, 20.223], [2.817, 9.75, 16.289], [2.618, 1.021, 23.456], [7.862, 9.133, 20.273], [0.868, 7.411, 23.878], [6.411, 10.243, 15.847], [0.527, 2.675, 16.165], [6.284, 6.659, 18.235], [0.018, 6.581, 15.264], [6.578, 3.044, 14.156], [7.53, 7.774, 11.48], [4.572, 2.39, 17.635], [2.47, 3.144, 14.979], [7.737, 1.985, 15.59], [2.954, 9.005, 14.237], [6.393, 9.176, 18.172], [1.858, 0.608, 14.764], [2.58, 6.998, 13.096], [1.704, 5.462, 14.719], [9.123, 9.169, 12.463], [9.489, 1.289, 18.065], [9.507, 9.126, 18.289], [9.756, 1.143, 15.174], [6.228, 1.133, 13.297], [9.574, 3.833, 18.242]]}, "structure_after_r2SCAN": {"cell_angstrom": [10.5, 10.5, 29.0], "elements": "O Si Si O Si Si O O O O O O O O Si Si O Si O O Si O Si O O O O O O O O O Si Si Si Si O Si O O O O O O O O O Si Si Si O O Si O Si Si Si O O Si O Si O O O O O O O O Si O O O O Hf O Hf Hf O O Hf O O Hf O O O O O O O O O Hf O O O O Hf Hf O Hf Hf Hf O O Hf O Hf O O Hf Hf Hf O Hf O Hf Hf O Hf O O O O O O O O O O O O Hf O O Hf O O Hf Hf O O La O O Bi Bi O Bi La O O O O La O La O O Bi O O", "tags": "00111101010010011110101010000111100000111001111110000100010111100000100121211221211121122222111212121221122221222221121211111112212111122221121211111111111111111111", "positions_angstrom": [[3.792, 8.636, 7.509], [7.759, 6.128, 5.776], [9.162, 1.005, 9.076], [5.918, 9.221, 12.152], [10.319, 8.795, 8.611], [2.037, 9.272, 10.616], [2.529, 9.743, 5.579], [4.238, 5.12, 9.696], [0.84, 8.974, 7.383], [9.677, 7.34, 8.84], [9.82, 1.981, 7.911], [0.315, 0.647, 5.891], [0.525, 9.096, 10.042], [5.934, 2.507, 5.485], [5.158, 8.145, 8.25], [5.576, 0.339, 12.022], [8.588, 3.267, 11.369], [3.197, 1.133, 8.935], [4.12, 0.434, 12.692], [5.305, 6.587, 7.867], [2.767, 10.262, 13.206], [7.894, 6.068, 7.387], [4.83, 5.09, 11.17], [7.062, 10.428, 5.439], [5.482, 0.996, 10.568], [6.581, 5.103, 5.327], [7.075, 1.338, 7.637], [5.059, 8.904, 5.202], [7.426, 7.683, 5.366], [5.303, 8.331, 9.828], [2.635, 7.817, 10.809], [7.729, 0.977, 9.824], [7.535, 3.983, 10.358], [0.003, 4.905, 5.914], [1.467, 10.311, 6.664], [2.9, 5.617, 5.708], [6.392, 8.9, 7.507], [5.436, 4.038, 5.793], [3.512, 4.335, 11.87], [4.963, 6.62, 11.809], [6.591, 3.137, 9.387], [0.161, 3.307, 5.761], [8.515, 2.015, 5.588], [6.34, 4.549, 11.39], [1.643, 9.926, 12.085], [10.142, 1.324, 10.388], [2.838, 2.431, 9.914], [10.038, 2.504, 11.519], [6.241, 1.526, 9.088], [7.073, 1.446, 6.019], [10.377, 5.223, 7.513], [4.625, 1.343, 8.217], [3.629, 8.592, 5.873], [8.523, 5.042, 9.606], [6.535, 8.962, 5.868], [9.963, 1.967, 6.291], [4.356, 5.309, 8.132], [2.38, 2.167, 12.628], [9.2, 5.596, 5.193], [2.381, 3.066, 11.33], [2.996, 10.298, 9.857], [5.966, 7.871, 11.227], [9.249, 9.976, 8.505], [1.372, 5.433, 5.24], [4.016, 4.548, 5.121], [2.956, 5.472, 7.334], [5.168, 4.098, 7.408], [2.117, 0.875, 7.738], [0.801, 3.561, 11.23], [3.246, 7.139, 5.301], [9.157, 5.873, 8.366], [9.964, 1.931, 13.026], [4.761, 6.859, 23.316], [2.751, 3.287, 17.474], [1.264, 9.673, 23.271], [6.506, -0.499, 19.189], [4.675, 0.451, 19.104], [1.263, 3.054, 21.781], [4.764, 8.305, 21.794], [3.017, 8.353, 17.793], [6.515, 4.468, 21.299], [3.031, 4.373, 19.161], [8.305, 5.8, 19.573], [4.756, 8.016, 15.916], [4.762, 3.053, 21.783], [0.24, 7.209, 13.046], [2.444, 0.322, 17.311], [6.515, 9.718, 21.309], [1.262, 4.419, 23.256], [8.261, 9.673, 23.27], [8.265, 4.42, 23.256], [3.013, 4.467, 21.3], [8.224, 3.307, 19.614], [1.22, 0.636, 19.461], [2.907, 9.96, 19.17], [8.26, 1.615, 23.312], [8.486, 9.086, 14.124], [8.26, 6.86, 23.314], [1.392, 7.572, 15.89], [6.512, 5.715, 22.886], [8.301, 7.246, 18.217], [4.761, 1.613, 23.314], [1.263, 8.307, 21.796], [1.135, 2.009, 17.822], [8.291, 2.039, 17.884], [3.014, 1.939, 21.498], [10.013, 7.192, 21.504], [8.263, 8.306, 21.794], [10.012, 9.719, 21.314], [6.507, 4.587, 19.106], [6.512, 7.192, 21.503], [3.012, 9.72, 21.311], [10.012, 5.714, 22.886], [10.011, 0.472, 22.895], [3.012, 5.715, 22.886], [1.208, 8.575, 19.63], [10.044, 4.67, 19.165], [1.263, 1.615, 23.31], [9.975, -0.475, 19.219], [6.512, 0.468, 22.892], [4.944, 8.463, 19.586], [1.07, 7.414, 17.916], [1.461, 5.751, 18.989], [5.206, 2.88, 15.045], [1.213, 3.277, 19.63], [6.738, 0.68, 17.437], [8.247, 0.643, 19.443], [10.012, 1.94, 21.5], [4.767, 9.671, 23.268], [4.395, 5.7, 18.597], [4.764, 4.419, 23.256], [6.709, 3.351, 17.565], [9.915, 6.106, 17.589], [4.617, 0.164, 15.75], [5.031, 7.419, 17.801], [10.014, 4.467, 21.298], [6.511, 1.94, 21.499], [8.262, 3.054, 21.781], [3.013, 7.193, 21.504], [4.81, 3.387, 19.654], [3.146, 9.354, 15.871], [3.013, 0.47, 22.893], [8.249, 8.595, 19.722], [1.263, 6.859, 23.315], [6.67, 9.674, 15.324], [0.845, 2.325, 15.77], [6.668, 6.132, 17.685], [0.079, 6.194, 14.887], [7.04, 2.823, 14.067], [7.482, 7.411, 11.242], [4.927, 1.893, 17.184], [2.76, 2.996, 14.689], [8.202, 1.769, 15.53], [3.234, 8.794, 13.828], [6.776, 8.64, 17.62], [2.122, 0.329, 14.576], [2.562, 6.812, 12.794], [1.79, 5.129, 14.37], [9.173, 8.686, 12.094], [9.941, 0.762, 17.522], [9.902, 8.6, 17.757], [10.161, 0.845, 14.873], [6.626, 0.962, 13.122], [9.947, 3.324, 17.728]]}, "run_times": ["melt and quench of 2 cells with the learned potential PET-MAD, 64 runs (164 atoms): 2,328 to 7,603 s each on 4 vCPUs (AMD EPYC, Intel Xeon).", "r²SCAN relaxation, 128 runs (164 atoms): 131 to 1,027 s each on 16 vCPUs (AMD EPYC, Intel Xeon).", "HSE06 single point, 4 runs (164 atoms): 417 to 1,067 s each on 16 vCPUs (AMD EPYC, Intel Xeon)."]}